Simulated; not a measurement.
{"formula": "Rb3LaTm2S6", "space_group": "C2/m", "property": "refractive index and optical absorption", "method": {"name": "r²SCAN+rVV10 by independent particles, moved to HSE06's gap, without excitons, local fields, phonons or spin–orbit coupling", "program": "our DFT code", "known_error": "We have no test with 4f electrons held in the core, and in our tests on 54 other crystals with direct gaps over 1.2 eV, it missed the refractive index measured below the gap by 3% on average."}, "notes": ["The 4f electrons of Tm are held in the core, so every transition from or to them is missing, and the real crystal can absorb light below these onsets. r²SCAN+rVV10 misplaces the f levels of La, so the transitions from or to them are unreliable.", "The onsets share the error of HSE06's gap. In our tests on six semiconductors with 4f electrons in the core, HSE06's gap was narrower than the measured one, mostly an edge of absorption, by 0.35 eV on average and by up to 0.6.", "Coordinates of k are in the reciprocal axes of the conventional cell.", "The remaining notes are on the crystal's structure and ground state.", "Tm is calculated as trivalent, with its 4f electrons held in the core, so their moment and levels are left out. Its PAW file is pslibrary's, regenerated with an added f projector that was set by agreement with VASP.", "Tm's empty 4f level may really lie below the conduction band, and narrow the gap.", "The gap in r²SCAN+rVV10 is usually too narrow, unless a real 4f level lies inside it."], "values": {"refractive_index_at_long_wavelengths": 2.14, "electronic_permittivity": 4.57, "refractive_index_at_589_nm": 2.23, "refractive_index_at_589_nm_by_polarisation": {"perpendicular to the ab plane": 2.16, "along b": 2.27, "along a": 2.27}, "birefringence_at_long_wavelengths": 0.087, "birefringence_at_589_nm": 0.109, "abbe_number": 16, "onset_of_direct_absorption_at_1_per_μm_eV": 3.79, "onset_above_band_gap_eV": 0.47, "onset_of_direct_absorption_at_10_per_μm_eV": 3.94, "direct_absorption_at_589_nm_per_μm": 0, "efficiency_of_an_ideal_solar_cell_0.5_μm_thick_by_direct_absorption_percent": 0.3}, "structure": {"cell": {"a": 7.077, "b": 12.255, "c": 7.964, "beta": 107.26}, "sites": [["Rb", "2a", 0, 0, 0], ["Rb", "4g", 0, 0.3362, 0], ["La", "2d", 0, 0.5, 0.5], ["Tm", "4h", 0, 0.167, 0.5], ["S", "4i", 0.2148, 0, 0.6933], ["S", "8j", 0.2399, 0.3251, 0.6944]], "relaxed_in": "r²SCAN+rVV10", "starting_structure": "a calculated one from the Alexandria database"}, "ground_state": {"method": "r²SCAN+rVV10", "program": "our DFT code", "energy_above_hull_meV_per_atom": 11, "magnetic_order_without_4f_moments": "none"}, "notes_on_the_results": {"notes": ["Every transition is moved up by 0.61 eV, which makes the least direct gap 3.65 eV, as in HSE06. The band gap in HSE06 is 3.32 eV, and without phonons nothing is absorbed between the two.", "The transition across r²SCAN+rVV10's least direct gap, at a point near k = (0.5, 0.35, −0.47), is weak: its Kane energy 2|p|²/m is 0.04 eV, as a mean over polarisations. The first transition at that point whose mean Kane energy is 1 eV or more lies 0.19 eV higher.", "The polarisations' onsets lie close together: their spread, from where one reaches 1 per μm to where all do, is 0.05 eV.", "Up to 11 eV, the mean ε₂, smoothed by 0.1 eV, has peaks of 5.4 at 4.6 eV, 7.1 at 7.2 eV and 6.9 at 8.1 eV."]}, "run_times": {"this_property": ["Our DFT code, HSE06 single point with band energies (12 atoms, 30 k-points, bands at 6 k-points): 3.3 min on 16 vCPUs (Intel Xeon).", "Our DFT code, r²SCAN+rVV10 single point with independent-particle optics (12 atoms, 60 k-points, 30-point k-mesh for the optics, 130 bands, k·p interpolation between the k-points): 2.5 min on 4 vCPUs (Intel Xeon).", "Our DFT code, r²SCAN+rVV10 single point with independent-particle optics (12 atoms, 60 k-points, 1 k-point for the optics, 48 empty bands): 47 s on 4 vCPUs (Intel Xeon).", "Together these used 66 vCPU-minutes."]}}